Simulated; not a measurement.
{"formula": "Cu2TiS3", "space_group": "Cc", "property": "band gap", "method": {"name": "HSE06, without phonons or spin–orbit coupling, but for the values that name the coupling", "program": "dft", "known_error": "In our tests on nine compounds of Cu with an early transition metal, HSE06 was usually too wide, by 0.3 eV on average, and in two such oxides of Ag it was within 0.25."}, "notes": ["HSE06's band edges were sought on its k-mesh, at points where the ground state's bands lie at or near their edges, and where its own levels pointed to a narrower gap. So a place that symmetry doesn't fix is usually taken from those bands, and is only rough.", "Coordinates of k are in the reciprocal axes of the conventional cell."], "caution": "The crystal's structure or ground state is in some doubt; see the notes after the results.", "values": {"band_gap_eV": 1.36, "gap_type": "indirect", "valence_top_at": "near k = (0.32, 1, −0.23)", "conduction_bottom_at": "near k = (0.02, 0, 0.14)", "least_direct_gap_eV": 1.54, "least_direct_gap_at": "near k = (0.33, 1, −0.13)", "band_gap_with_spin_orbit_eV": 1.35}, "structure": {"cell": {"a": 6.416, "b": 11.195, "c": 6.571, "beta": 109.07}, "sites": [["Cu", "4a", 0, 0.0863, 0], ["Cu", "4a", 0.0186, 0.248, 0.5033], ["Ti", "4a", 0.0217, 0.4166, 0.0121], ["S", "4a", 0.3848, 0.087, 0.1329], ["S", "4a", 0.3931, 0.4169, 0.1328], ["S", "4a", 0.3946, 0.2457, 0.6365]], "relaxed_in": "r²SCAN", "starting_structure": "a calculated one from the Open Quantum Materials Database"}, "ground_state": {"method": "r²SCAN", "program": "dft", "energy_above_hull_meV_per_atom": 41, "band_gap_eV": 0.67, "magnetic_order": "none"}, "notes_on_the_results": {"notes": ["The gap with spin–orbit coupling is HSE06's, less the 0.01 eV that the coupling takes from the gap in r²SCAN on this structure.", "The remaining notes are on the crystal's structure and ground state.", "Another structure of this formula, one built by analogy with a form of Cu₂TiTe₃, in space group C2/m, lies 21 meV per atom below the crystal."]}, "run_times": {"this_property": ["HSE06 single point with band energies (12 atoms, 80 k-points, bands at 9 k-points): 40 s on 16 vCPUs (AMD EPYC).", "r²SCAN+SOC single point with band energies (12 atoms, 80 k-points, with a search for the band edges over many further k-points): 46 s on 16 vCPUs (AMD EPYC).", "Together these used 23 vCPU-minutes.", "Of these, the runs added for a study of the band edges with spin–orbit coupling (methods run: r²SCAN+SOC) used 12 vCPU-minutes.", "A calculation may also rest on runs that weren't added for it."]}}